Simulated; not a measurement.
{"formula": "Ca2Rh5AlB2", "space_group": "P4/mbm", "property": "plasma frequency and Fermi velocity", "method": {"name": "r²SCAN", "program": "The DFT code and BoltzTraP2 26.3.1", "known_error": "In our tests on 28 metals, its plasma frequencies missed the measured ones by 13% in the median and were mostly too high, most of all in the magnets Fe and FeSn, at 1.7 and 2.6 times the measured."}, "notes": ["BoltzTraP2 interpolated the bands from 540 irreducible k-points. The sums over the Fermi surface are at 300 K, without spin–orbit coupling. The plasma frequency is Drude's, unscreened. All electrons are taken to have one mean free path λ, which isn't calculated. Correlations that make electrons heavier are left out."], "structure": {"cell": {"a": 9.621, "c": 2.98}, "sites": [["Ca", "4g", 0.1767, 0.6767, 0], ["Rh", "2c", 0, 0.5, 0.5], ["Rh", "8j", 0.0686, 0.2192, 0.5], ["Al", "2a", 0, 0, 0], ["B", "4g", 0.3764, 0.8764, 0]], "relaxed_in": "r²SCAN", "starting_structure": "a calculated one from the Alexandria database"}, "values": {"plasma_frequency_eV": 3.69, "rms_fermi_velocity_1e5_m_per_s": 4.83, "resistivity_times_mean_free_path_1e-16_ohm_m2": 19.1, "lowest_plasma_frequency_eV": 3.42, "highest_plasma_frequency_eV": 4.17, "resistivity_times_mean_free_path_along_best_axis_1e-16_ohm_m2": 14.7, "resistivity_times_mean_free_path_along_worst_axis_1e-16_ohm_m2": 22.4}, "ground_state": {"method": "r²SCAN", "program": "dft", "energy_above_hull_meV_per_atom": 4, "magnetic_order": "none"}, "notes_on_the_results": {"notes": ["The plasma frequency is 3.42 eV in the ab plane and 4.17 along c, with a root mean square of 3.69. On their own k-mesh, these sums have 0.31 states per eV and atom at the Fermi level.", "The resistivity times λ is 22.4 × 10⁻¹⁶ Ω m² in the ab plane and 14.7 along c, with a harmonic mean of 19.1."]}, "run_times": {"this_property": ["r²SCAN single point with band energies, 7 runs (20 atoms, 144 k-points): from 8 s (bands at 42 k-points) to 63 s (bands at 320 k-points) on 16 vCPUs, summing to 3.0 min.", "BoltzTraP2, band interpolation and Boltzmann transport, 4 runs (20 atoms, 11 bands): from 3 s (42 irreducible k-points) to 6 s (540 irreducible k-points) on 4 vCPUs (Intel Xeon), summing to 17 s.", "Together these used 50 vCPU-minutes."]}}